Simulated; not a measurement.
{"formula": "Ba3Au8Sn3", "space_group": "C2/m", "property": "plasma frequency and Fermi velocity", "method": {"name": "r²SCAN", "program": "The DFT code and BoltzTraP2 26.3.1", "known_error": "In our tests on 28 metals, its plasma frequencies missed the measured ones by 13% in the median and were mostly too high, most of all in the magnets Fe and FeSn, at 1.7 and 2.6 times the measured."}, "notes": ["BoltzTraP2 interpolated the bands from 3629 irreducible k-points. The sums over the Fermi surface are at 300 K, without spin–orbit coupling. The plasma frequency is Drude's, unscreened. All electrons are taken to have one mean free path λ, which isn't calculated. Correlations that make electrons heavier are left out."], "caution": "The crystal's structure or ground state is in some doubt; see the notes after the results.", "values": {"plasma_frequency_eV": 3.67, "rms_fermi_velocity_1e5_m_per_s": 5.66, "resistivity_times_mean_free_path_1e-16_ohm_m2": 21.8, "lowest_plasma_frequency_eV": 3.08, "highest_plasma_frequency_eV": 4.38, "resistivity_times_mean_free_path_along_best_axis_1e-16_ohm_m2": 15.3, "resistivity_times_mean_free_path_along_worst_axis_1e-16_ohm_m2": 29.1}, "structure": {"cell": {"a": 17.784, "b": 4.714, "c": 9.966, "beta": 122.1}, "sites": [["Ba", "2a", 0, 0, 0], ["Ba", "4i", 0.2982, 0, 0.3466], ["Au", "4i", 0.1087, 0, 0.3768], ["Au", "4i", 0.1373, 0, 0.8418], ["Au", "4i", 0.3637, 0, 0.7472], ["Au", "4i", 0.4844, 0, 0.2957], ["Sn", "2c", 0, 0, 0.5], ["Sn", "4i", 0.3251, 0, 0.9839]], "relaxed_in": "r²SCAN", "starting_structure": "a calculated one from the Alexandria database"}, "ground_state": {"method": "r²SCAN", "program": "dft", "energy_above_hull_meV_per_atom": 32, "magnetic_order": "none"}, "notes_on_the_results": {"notes": ["The plasma frequency is 4.38 eV along b, 3.43 at 6° from c and 3.08 at 6° from the normal to the bc plane, with a root mean square of 3.67. On their own k-mesh, these sums have 0.41 states per eV and atom at the Fermi level.", "The resistivity times λ is 15.3 × 10⁻¹⁶ Ω m² along b, 26.4 at 12° from c and 29.1 at 12° from the normal to the bc plane, with a harmonic mean of 21.8.", "The remaining notes are on the crystal's structure and ground state.", "Learned potentials relaxed some other structures of this formula and put them higher, and DFT didn't calculate them, so one may still be lower."]}, "run_times": {"this_property": ["r²SCAN single point with band energies, 14 runs (14 atoms, 135 k-points): from 27 s (bands at 64 k-points) to 83 s (bands at 688 k-points) on 16 vCPUs (Intel Xeon), summing to 13 min.", "BoltzTraP2, band interpolation and Boltzmann transport, 4 runs (14 atoms): from 2 s (7 bands, 64 irreducible k-points) to 8 s (8 bands, 1,376 irreducible k-points) on 4 vCPUs (AMD EPYC), summing to 17 s.", "BoltzTraP2, band interpolation and Boltzmann transport (14 atoms, 8 bands, 3,629 irreducible k-points): 25 s on 32 vCPUs (AMD EPYC).", "Together these used 3.8 vCPU-hours."]}}